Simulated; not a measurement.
{"formula": "SiC", "space_group": "P3m1", "property": "relaxed structure and formation energy", "method": {"name": "r²SCAN", "program": "our DFT code", "known_error": "On alloys and other crystals with few anions or none in our tests, it missed measured formation enthalpies by 0.05 eV per atom and volumes by 1.5% on average. Its competing phases and elements may have used one too. Put on one zero, their energies agreed within 0.13 meV per atom in nine of ten, but about one magnetic run in fifty ended in another state."}, "notes": ["A learned potential took the relaxation's first steps, and DFT finished it. No distortion of lower symmetry was looked for, except any that an order of spins or orbitals brings, so the crystal may be unstable against one.", "The hull is built from a list of measured and predicted phases of these elements, in the same method. Most of those were relaxed by a learned potential and then loosely by DFT, which in a few left the potential's cell as it was.", "A label such as Si1 counts that element's sites, in the structure's order.", "The formation energy is relative to diamond Si and graphite.", "The list of phases keeps few compounds that are far from stable, so others may well be bound, and the lowest mixture would then be lower.", "The gap in r²SCAN is typically 20 to 30% too narrow, by our tests."], "caution": "Some of these results are doubtful; see the notes after them.", "structure": {"cell": {"a": 3.079, "c": 52.865}, "sites": [["Si", "1a", 0, 0, 0], ["Si", "1a", 0, 0, 0.0953], ["Si", "1a", 0, 0, 0.238], ["Si", "1a", 0, 0, 0.4285], ["Si", "1a", 0, 0, 0.5238], ["Si", "1a", 0, 0, 0.7142], ["Si", "1a", 0, 0, 0.8095], ["Si", "1b", "1/3", "2/3", 0.0477], ["Si", "1b", "1/3", "2/3", 0.1905], ["Si", "1b", "1/3", "2/3", 0.3333], ["Si", "1b", "1/3", "2/3", 0.4761], ["Si", "1b", "1/3", "2/3", 0.619], ["Si", "1b", "1/3", "2/3", 0.7619], ["Si", "1b", "1/3", "2/3", 0.9048], ["Si", "1c", "2/3", "1/3", 0.1429], ["Si", "1c", "2/3", "1/3", 0.2856], ["Si", "1c", "2/3", "1/3", 0.3809], ["Si", "1c", "2/3", "1/3", 0.5714], ["Si", "1c", "2/3", "1/3", 0.6667], ["Si", "1c", "2/3", "1/3", 0.8571], ["Si", "1c", "2/3", "1/3", 0.9524], ["C", "1a", 0, 0, 0.0357], ["C", "1a", 0, 0, 0.131], ["C", "1a", 0, 0, 0.2738], ["C", "1a", 0, 0, 0.4642], ["C", "1a", 0, 0, 0.5595], ["C", "1a", 0, 0, 0.7499], ["C", "1a", 0, 0, 0.8453], ["C", "1b", "1/3", "2/3", 0.0835], ["C", "1b", "1/3", "2/3", 0.2262], ["C", "1b", "1/3", "2/3", 0.3691], ["C", "1b", "1/3", "2/3", 0.512], ["C", "1b", "1/3", "2/3", 0.6548], ["C", "1b", "1/3", "2/3", 0.7977], ["C", "1b", "1/3", "2/3", 0.9406], ["C", "1c", "2/3", "1/3", 0.1786], ["C", "1c", "2/3", "1/3", 0.3213], ["C", "1c", "2/3", "1/3", 0.4166], ["C", "1c", "2/3", "1/3", 0.6071], ["C", "1c", "2/3", "1/3", 0.7024], ["C", "1c", "2/3", "1/3", 0.8928], ["C", "1c", "2/3", "1/3", 0.9881]], "relaxed_in": "r²SCAN", "before_relaxation": {"source": "a calculated one from the Materials Project", "space_group": "P3m1", "cell": {"a": 3.077, "c": 52.835}, "sites": [["Si", "1a", 0, 0, 0], ["Si", "1a", 0, 0, 0.0953], ["Si", "1a", 0, 0, 0.2381], ["Si", "1a", 0, 0, 0.4286], ["Si", "1a", 0, 0, 0.5239], ["Si", "1a", 0, 0, 0.7143], ["Si", "1a", 0, 0, 0.8096], ["Si", "1b", "1/3", "2/3", 0.0477], ["Si", "1b", "1/3", "2/3", 0.1905], ["Si", "1b", "1/3", "2/3", 0.3334], ["Si", "1b", "1/3", "2/3", 0.4762], ["Si", "1b", "1/3", "2/3", 0.6191], ["Si", "1b", "1/3", "2/3", 0.762], ["Si", "1b", "1/3", "2/3", 0.9048], ["Si", "1c", "2/3", "1/3", 0.1429], ["Si", "1c", "2/3", "1/3", 0.2857], ["Si", "1c", "2/3", "1/3", 0.381], ["Si", "1c", "2/3", "1/3", 0.5714], ["Si", "1c", "2/3", "1/3", 0.6667], ["Si", "1c", "2/3", "1/3", 0.8572], ["Si", "1c", "2/3", "1/3", 0.9524], ["C", "1a", 0, 0, 0.0357], ["C", "1a", 0, 0, 0.131], ["C", "1a", 0, 0, 0.2739], ["C", "1a", 0, 0, 0.4643], ["C", "1a", 0, 0, 0.5596], ["C", "1a", 0, 0, 0.75], ["C", "1a", 0, 0, 0.8453], ["C", "1b", "1/3", "2/3", 0.0835], ["C", "1b", "1/3", "2/3", 0.2263], ["C", "1b", "1/3", "2/3", 0.3692], ["C", "1b", "1/3", "2/3", 0.512], ["C", "1b", "1/3", "2/3", 0.6549], ["C", "1b", "1/3", "2/3", 0.7978], ["C", "1b", "1/3", "2/3", 0.9406], ["C", "1c", "2/3", "1/3", 0.1786], ["C", "1c", "2/3", "1/3", 0.3214], ["C", "1c", "2/3", "1/3", 0.4167], ["C", "1c", "2/3", "1/3", 0.6071], ["C", "1c", "2/3", "1/3", 0.7024], ["C", "1c", "2/3", "1/3", 0.8929], ["C", "1c", "2/3", "1/3", 0.9881]]}}, "values": {"formation_energy_eV_per_atom": -0.3, "energy_above_hull_meV_per_atom": 0, "cohesive_energy_eV_per_atom": 6.44, "band_gap_eV": 1.97, "gap_is_direct": false, "least_direct_gap_eV": 3.13, "density_g_per_cm3": 3.22, "volume_Å3_per_atom": 10.33, "magnetic_order": "none", "dimensions_of_bonding": 3, "is_polar": true, "nearest_neighbours_Å": {"Si–C": 1.88}, "neighbours": {"Si1, Si2, Si3, Si4, Si5, Si6, Si7, Si8, Si9, Si10, Si11, Si12, Si13, Si14, Si15, Si16, Si17, Si18, Si19, Si20 and Si21": "4 C at 1.88 to 1.89 Å [SiC₄ tetrahedron]", "C1, C2, C3, C4, C5, C6, C7, C8, C9, C10, C11, C12, C13, C14, C15, C16, C17, C18, C19, C20 and C21": "4 Si at 1.88 to 1.89 Å"}, "shortest_distances_of_other_pairs_Å": {"Si–Si": 3.08}, "lowest_mixture_of_other_formulas": [{"formula": "C", "share_of_atoms": 0.5}, {"formula": "Si", "share_of_atoms": 0.5}], "energy_above_that_mixture_meV_per_atom": -300}, "measured": ["Measured on SiC (4H, P63mc): band gap 3.26 eV (300 K).", "Measured on SiC (6H, P63mc): band gap 3.0 eV (indirect).", "Measured on SiC (α, P63mc): band gap 3.03 eV (0 K, indirect).", "Measured on SiC (phase not stated): cohesive energy 6.34 eV per atom (bulk 3D crystal).", "Measured on SiC (phase not stated): cohesive energy 6.34 eV per atom.", "Measured on SiC (phase not stated): cohesive energy 6.15 eV per atom.", "Measured on SiC (α (hexagonal), P63mc): density 3.217 g/cm³.", "Measured on SiC (α, P63mc): density 3220 kg/m³, or 3.22 g/cm³ (298 K).", "Measured on SiC (phase not stated): density 3.217 g/cm³ (298 K).", "Measured on SiC (β, cubic, F-43m): formation enthalpy -65.3 kJ/mol (298 K).", "Measured on SiC (cubic, F-43m): formation enthalpy -65 kJ/mol, or -0.337 eV/atom.", "Measured on SiC (phase not stated): formation enthalpy -65.3 kJ/mol, or -0.338 eV/atom (298 K).", "Measured on SiC (cubic, F-43m): smallest direct gap 6.0 eV (300 K).", "Measured on SiC (R3m): volume 10.36 Å³/atom (diffraction).", "Measured on SiC (R3m): volume 10.35 Å³/atom (diffraction)."], "notes_on_the_results": {"notes": ["Another structure of this formula, a measured one (COD 9010158) in space group P6_3mc, is level with the crystal, and has nearly the same volume.", "Another structure of this formula is level with the crystal within the error of its estimate. The estimate rests on a stored DFT result in VASP's r²SCAN, shifted by a fit to the scale of our DFT code's r²SCAN. Only the shift depends on a structure that a learned potential relaxed.", "No moments survive from a start with parallel spins.", "The band gap is indirect, from Γ to M. The least direct gap lies at L."]}, "run_times": {"relaxation_and_ground_state": ["The learned potential PET-MAD, first guess at the structure, which DFT may not use (42 atoms): 26 s on 4 vCPUs (Intel Xeon).", "Our DFT code, r²SCAN single point, 2 runs (42 atoms): 11 s (64 k-points, spin-polarised) and 15 s (144 k-points) on 16 vCPUs (AMD EPYC).", "Our DFT code, r²SCAN relaxation (42 atoms, 64 k-points, 4 steps): 12 s on 16 vCPUs (AMD EPYC).", "Our DFT code, r²SCAN single point with band energies, 3 runs (42 atoms, 64 k-points): from 12 s (bands at 15 k-points) to 15 s (bands at 38 k-points) on 16 vCPUs (AMD EPYC), summing to 42 s.", "Together these used 23 vCPU-minutes."]}}